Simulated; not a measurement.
{"material": "amorphous SiO₂/largely crystalline HfO₂ with an oxide layer of 75% Sr and 25% Ga", "family": "dipole layers between amorphous silica and largely crystalline hafnia", "design": {"dopant": "Sr", "codopant": "Ga", "share": 25}, "added_cations_1e14_per_cm2": {"Ga": 1.81, "Sr": 5.44}, "method": "Learned potentials made this structure. NEP89 quenched the two films, and PET-MAD relaxed them, and then, with every mass set to 25 u, melted the middle of the stack at 5000 K, held it at 3200 K for 4.5 ps, cooled it to 1400 K in 9 ps and then to 100 K, and relaxed it. r²SCAN at 500 eV (PAW, Γ point, dipole correction) then relaxed it for up to 12 steps, towards 0.12 eV/Å. Atoms tagged 0 stayed where the potentials put them, and those tagged 2 moved as one body. The undoped stacks' and crystalline oxides' values were calculated beforehand in the DFT code, with the same PAW files. A threshold shift is the vacuum step of a blank, which is the same stack with a layer of HfO₂, less this stack's.", "check_against_measurements": "This method missed its check: for six elements, differences between mean shifts were 0.32 V off, where 0.25 was allowed and predicting no change gives 0.44. That supports a large change's direction, and not its size. The other quantities are unchecked. No measured shift was compared for Ga. Measured with Sr alone, in other stacks: the most negative of five caps of unknown dose (Kirsch et al., Applied Physics Letters, 2008), whose shifts were 0.25 to 0.6 V in size (Sivasubramani et al., VLSI Symposium 2007).", "limits": "There is no silicon channel, gate metal or fixed charge, and the layer was put at the interface by hand. The potentials have no explicit long-range electrostatics. PET-MAD's energies favour large dipoles more than r²SCAN's do, so it probably exaggerates differences between layers. The slab's free faces can set its gap. The melt's height is fixed by an assumed volume for each oxide, which the added thickness mostly repeats.", "note": "This is one small glass. Its step scatters from glass to glass by 0.6 to 1.2 V, depending on the layer, so only the mean of many is a prediction. A state's shares are as the DFT code divides it among the atoms, and another division would give other shares.", "zero_of_the_shifts": "The blank only adds HfO₂ to HfO₂, which should shift nothing, yet its vacuum step lies 0.26 ± 0.05 V from that of the stack with no layer, for an unknown cause. So the zero of these shifts is unsure by about that much, and those from the blank were mostly more negative than the measured ones.", "threshold_shift_of_all_cells_V": {"mean": -0.777, "standard_error": 0.074, "cells": 128, "mean_from_the_stack_with_no_layer": -0.512}, "r2SCAN": {"vacuum_step_hafnia_less_silica_eV": -1.464, "slab_gap_eV": 4.152, "highest_filled_state_shares": {"Si": 0.02, "O": 0.93, "Hf": 0.02, "Sr": 0.02, "Ga": 0.01}, "lowest_empty_state_shares": {"Si": 0.01, "O": 0.46, "Hf": 0.5, "Sr": 0.03, "Ga": 0.0}, "threshold_shift_V": 0.071, "largest_force_left_eV_per_angstrom": 0.056, "dopants": {"Ga": {"effective_coordination_number": 3.96, "oxygen_bond_angstrom": 1.819, "share_of_its_oxygens_on_Si": 0.62, "share_of_its_oxygens_on_Hf": 0.38}, "Sr": {"effective_coordination_number": 5.16, "oxygen_bond_angstrom": 2.516, "share_of_its_oxygens_on_Si": 0.5, "share_of_its_oxygens_on_Hf": 0.64}}, "Si_O_Si_bridges": 42, "oxygens_on_one_Si": 12, "O_O_bonds": 0}, "structure_from_the_learned_potentials": {"cell_angstrom": [10.5, 10.5, 29.0], "elements": "Si O O O O O O O O O Si Si O Si O O O O O Si O O Si Si Si O O Si O O O O O Si Si Si Si O O O Si O Si O O Si O Si O O O O O O O Si Si O O Si O Si Si O O Si O O O O O Si Hf Hf O Hf Hf O O O Hf O Hf O O O O O O O O O O O Hf Hf O O O O O O O O O O O Hf O O O Hf O Hf Hf O Hf O O Hf O Hf Hf O O Hf O O Hf O O Hf Hf O Hf O O O Hf O Hf O O Hf O O Sr O Sr O Ga O O Ga Sr O O O Sr Sr Sr", "tags": "01001000000011111010000110011010001111010101011010101011001001100001111011121212221222222221112211222112122112121211121212221112211121211112122111111111111111111", "positions_angstrom": [[1.001, 0.464, 6.346], [1.073, 9.269, 9.974], [0.733, 9.462, 5.719], [10.414, 1.648, 6.005], [2.727, 0.346, 11.424], [9.079, 9.995, 8.683], [3.467, 5.588, 7.558], [7.79, 6.24, 5.358], [2.524, 7.428, 5.733], [0.857, 7.606, 7.671], [3.625, 1.691, 6.81], [9.263, 5.832, 5.941], [0.723, 9.675, 12.516], [6.277, 6.606, 13.119], [0.071, 1.561, 13.338], [9.035, 4.956, 12.056], [6.64, 5.492, 11.919], [1.061, 4.887, 7.908], [1.161, 3.134, 15.081], [0.24, 6.236, 8.301], [2.949, 3.075, 7.296], [9.174, 3.035, 8.038], [0.988, 7.881, 6.068], [7.773, 4.655, 11.121], [2.666, 4.121, 11.252], [4.939, 6.402, 5.41], [7.831, 2.153, 5.98], [10.147, 0.449, 12.243], [0.106, 6.42, 9.875], [4.55, 7.909, 7.49], [4.813, 1.553, 10.402], [6.599, 3.22, 8.038], [0.977, 0.293, 7.952], [2.572, 4.368, 8.171], [0.022, 2.043, 14.928], [0.091, 10.38, 9.279], [2.362, 6.827, 12.697], [7.303, 9.01, 10.528], [10.41, 6.859, 5.348], [5.706, 7.931, 12.301], [3.802, 6.824, 6.525], [7.999, 4.971, 9.532], [9.294, 2.764, 6.414], [7.641, 2.986, 10.661], [5.089, 1.95, 6.142], [5.779, 8.392, 10.771], [3.088, 4.153, 9.682], [7.906, 3.385, 9.015], [1.095, 3.836, 11.271], [3.947, 0.714, 8.043], [4.751, 1.019, 13.079], [9.305, 6.053, 7.565], [10.301, 0.833, 10.622], [6.349, 5.993, 7.52], [3.069, 5.518, 11.993], [3.938, 1.393, 11.77], [7.565, 9.588, 9.014], [6.233, 4.165, 5.583], [2.711, 8.127, 11.734], [6.339, 5.727, 5.913], [6.504, 0.295, 8.788], [4.956, 0.399, 9.282], [1.9, 9.458, 11.363], [2.498, 0.951, 5.898], [7.126, 8.416, 7.995], [6.422, 2.822, 6.451], [9.533, 4.225, 5.688], [0.754, 6.48, 12.614], [5.635, 7.114, 9.792], [3.37, 2.902, 12.074], [4.745, 9.501, 10.143], [5.906, 7.376, 8.225], [1.683, 3.183, 19.492], [6.889, 10.292, 17.742], [7.012, 3.932, 20.011], [8.75, 7.011, 23.223], [6.923, 5.517, 18.503], [1.747, 8.265, 21.639], [3.641, 9.293, 19.939], [1.75, 0.291, 21.833], [3.499, 9.678, 22.122], [5.249, 8.266, 21.641], [8.269, 7.392, 16.287], [0.002, 5.861, 23.646], [3.499, 3.054, 23.594], [8.75, 5.539, 21.837], [10.5, 8.301, 23.595], [5.248, 3.015, 21.637], [6.995, 3.053, 23.593], [6.999, 8.304, 23.598], [3.501, 0.614, 23.647], [8.722, 10.354, 12.616], [5.437, 4.063, 17.981], [10.196, 9.362, 19.795], [3.5, 4.426, 22.122], [10.5, 9.676, 22.125], [6.921, 5.793, 16.441], [7.453, 7.17, 14.123], [0.0, 3.053, 23.592], [6.998, 0.614, 23.652], [1.75, 3.016, 21.637], [7.031, 9.57, 19.902], [8.937, 6.607, 18.096], [3.5, 5.864, 23.65], [2.421, 6.849, 17.334], [8.749, 8.266, 21.641], [5.251, 0.29, 21.833], [8.527, 8.168, 19.4], [6.176, 3.235, 15.201], [5.248, 5.54, 21.834], [3.347, 0.584, 16.267], [6.999, 9.676, 22.127], [7.016, 0.694, 15.99], [1.751, 7.011, 23.221], [5.077, 2.889, 19.527], [8.32, 3.944, 17.86], [5.38, 8.216, 19.473], [8.748, 0.289, 21.838], [7.087, 6.845, 20.039], [5.25, 1.761, 23.221], [4.926, 6.451, 18.733], [8.749, 1.762, 23.222], [5.249, 7.011, 23.223], [6.998, 5.865, 23.647], [0.193, 1.804, 19.169], [3.535, 0.205, 18.137], [3.242, 1.846, 19.308], [0.0, 0.614, 23.648], [1.751, 1.763, 23.22], [9.984, 7.506, 15.396], [1.65, 9.859, 17.941], [10.331, 0.182, 17.983], [6.998, 4.427, 22.122], [10.432, 4.228, 20.015], [0.0, 4.427, 22.122], [0.134, 0.793, 16.023], [3.486, 4.312, 19.942], [1.815, 4.166, 17.843], [8.919, 2.963, 19.494], [1.752, 5.541, 21.831], [7.561, 2.597, 16.47], [3.496, 8.305, 23.592], [8.749, 3.015, 21.639], [3.492, 5.291, 17.806], [3.815, 4.7, 15.963], [8.985, 2.631, 15.144], [9.335, 7.932, 12.888], [5.009, 9.416, 17.806], [3.549, 2.462, 14.862], [8.891, 9.327, 17.481], [0.128, 5.326, 11.31], [2.584, 7.181, 14.225], [5.657, 1.296, 18.514], [5.561, 4.971, 15.443], [7.061, 1.343, 13.444], [8.362, 1.353, 18.241], [5.16, 5.882, 13.964], [6.935, 8.124, 17.82], [1.634, 7.866, 19.315], [1.93, 9.089, 15.525], [1.161, 5.554, 15.521]]}, "structure_after_r2SCAN": {"cell_angstrom": [10.5, 10.5, 29.0], "elements": "Si O O O O O O O O O Si Si O Si O O O O O Si O O Si Si Si O O Si O O O O O Si Si Si Si O O O Si O Si O O Si O Si O O O O O O O Si Si O O Si O Si Si O O Si O O O O O Si Hf Hf O Hf Hf O O O Hf O Hf O O O O O O O O O O O Hf Hf O O O O O O O O O O O Hf O O O Hf O Hf Hf O Hf O O Hf O Hf Hf O O Hf O O Hf O O Hf Hf O Hf O O O Hf O Hf O O Hf O O Sr O Sr O Ga O O Ga Sr O O O Sr Sr Sr", "tags": "01001000000011111010000110011010001111010101011010101011001001100001111011121212221222222221112211222112122112121211121212221112211121211112122111111111111111111", "positions_angstrom": [[1.001, 0.464, 6.346], [0.98, 9.179, 9.921], [0.733, 9.462, 5.719], [10.414, 1.648, 6.005], [2.643, 0.271, 11.254], [9.079, 9.995, 8.683], [3.467, 5.588, 7.558], [7.79, 6.24, 5.358], [2.524, 7.428, 5.733], [0.857, 7.606, 7.671], [3.625, 1.691, 6.81], [9.263, 5.832, 5.941], [0.674, 9.618, 12.46], [6.124, 6.579, 13.017], [-0.017, 1.522, 13.206], [8.956, 4.986, 12.055], [6.54, 5.466, 11.845], [1.061, 4.887, 7.908], [0.871, 3.071, 14.991], [0.24, 6.236, 8.301], [2.949, 3.075, 7.296], [9.174, 3.035, 8.038], [0.988, 7.881, 6.068], [7.717, 4.643, 11.106], [2.564, 4.047, 11.21], [4.939, 6.402, 5.41], [7.831, 2.153, 5.98], [10.086, 0.384, 12.154], [0.075, 6.415, 9.871], [4.55, 7.909, 7.49], [4.804, 1.52, 10.412], [6.599, 3.22, 8.038], [0.977, 0.293, 7.952], [2.572, 4.368, 8.171], [-0.238, 1.966, 14.782], [0.085, 10.356, 9.247], [2.288, 6.767, 12.633], [7.263, 8.997, 10.518], [10.41, 6.859, 5.348], [5.592, 7.938, 12.246], [3.802, 6.824, 6.525], [7.993, 4.966, 9.527], [9.294, 2.764, 6.414], [7.617, 2.973, 10.65], [5.089, 1.95, 6.142], [5.73, 8.386, 10.726], [3.066, 4.101, 9.673], [7.906, 3.385, 9.015], [0.99, 3.771, 11.19], [3.947, 0.714, 8.043], [4.562, 0.87, 13.021], [9.305, 6.053, 7.565], [10.303, 0.817, 10.565], [6.349, 5.993, 7.52], [2.963, 5.435, 11.952], [3.821, 1.307, 11.701], [7.565, 9.588, 9.014], [6.233, 4.165, 5.583], [2.643, 8.046, 11.645], [6.339, 5.727, 5.913], [6.504, 0.295, 8.788], [4.954, 0.392, 9.264], [1.83, 9.375, 11.288], [2.498, 0.951, 5.898], [7.126, 8.416, 7.995], [6.422, 2.822, 6.451], [9.533, 4.225, 5.688], [0.674, 6.429, 12.573], [5.623, 7.09, 9.779], [3.235, 2.806, 12.022], [4.713, 9.481, 10.078], [5.906, 7.376, 8.225], [1.312, 3.058, 19.19], [6.51, 10.148, 17.458], [6.632, 3.784, 19.723], [8.356, 6.842, 22.928], [6.599, 5.369, 18.237], [1.352, 8.096, 21.343], [3.246, 9.105, 19.65], [1.355, 0.122, 21.538], [3.105, 9.508, 21.827], [4.854, 8.096, 21.345], [8.012, 7.292, 16.066], [-0.392, 5.692, 23.351], [3.105, 2.885, 23.298], [8.355, 5.37, 21.542], [10.105, 8.132, 23.3], [4.853, 2.846, 21.342], [6.601, 2.884, 23.297], [6.604, 8.134, 23.303], [3.106, 0.445, 23.352], [8.661, 10.278, 12.496], [5.116, 3.876, 17.658], [9.81, 9.239, 19.542], [3.105, 4.257, 21.827], [10.105, 9.507, 21.83], [6.658, 5.654, 16.194], [7.301, 7.135, 14.005], [-0.394, 2.884, 23.296], [6.604, 0.445, 23.356], [1.355, 2.847, 21.342], [6.632, 9.419, 19.622], [8.625, 6.485, 17.888], [3.106, 5.694, 23.354], [2.122, 6.723, 17.098], [8.354, 8.096, 21.345], [4.857, 0.121, 21.538], [8.143, 8.03, 19.152], [5.9, 3.136, 14.907], [4.854, 5.371, 21.538], [2.973, 0.452, 16.065], [6.604, 9.507, 21.832], [6.671, 0.587, 15.724], [1.356, 6.842, 22.925], [4.714, 2.742, 19.23], [8.003, 3.795, 17.6], [5.004, 8.047, 19.176], [8.354, 0.12, 21.542], [6.712, 6.702, 19.771], [4.856, 1.592, 22.925], [4.625, 6.265, 18.435], [8.355, 1.592, 22.927], [4.854, 6.842, 22.928], [6.603, 5.695, 23.352], [-0.166, 1.671, 18.874], [3.16, 0.036, 17.92], [2.866, 1.718, 19.016], [-0.394, 0.445, 23.352], [1.356, 1.594, 22.925], [9.767, 7.438, 15.224], [1.272, 9.685, 17.702], [9.974, 0.031, 17.743], [6.603, 4.258, 21.827], [10.055, 4.075, 19.731], [-0.394, 4.258, 21.826], [-0.178, 0.683, 15.82], [3.124, 4.174, 19.644], [1.46, 4.069, 17.566], [8.556, 2.795, 19.22], [1.358, 5.372, 21.535], [7.237, 2.474, 16.21], [3.101, 8.135, 23.297], [8.354, 2.846, 21.343], [3.162, 5.151, 17.529], [3.506, 4.597, 15.676], [8.692, 2.491, 14.895], [9.211, 7.864, 12.759], [4.644, 9.261, 17.523], [3.265, 2.325, 14.713], [8.523, 9.198, 17.199], [0.055, 5.277, 11.268], [2.492, 7.137, 14.149], [5.278, 1.118, 18.282], [5.274, 4.853, 15.218], [6.887, 1.246, 13.194], [7.985, 1.205, 17.979], [4.96, 5.895, 13.81], [6.586, 7.97, 17.549], [1.205, 7.674, 19.03], [1.62, 8.994, 15.31], [0.9, 5.476, 15.264]]}, "run_times": ["melt and quench of 2 cells with the learned potential PET-MAD, 64 runs (161 atoms): 2,079 to 7,228 s each on 4 vCPUs (AMD EPYC, Intel Xeon).", "r²SCAN relaxation, 128 runs (161 atoms): 100 to 903 s each on 16 vCPUs (AMD EPYC, Intel Xeon).", "HSE06 single point, 4 runs (161 atoms): 386 to 603 s each on 16 vCPUs (AMD EPYC)."]}